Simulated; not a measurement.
{"formula": "Cu5O2(SeO3)2Cl2", "space_group": "P2_1/c", "property": "relaxed structure and formation energy", "method": {"name": "r²SCAN", "program": "dft", "known_error": "On oxides and halides in our tests, it missed measured formation enthalpies by 0.07 eV per atom and volumes by 1% on average. Its competing phases and elements may have used any of our builds. Put on one zero, their energies agreed within 0.13 meV per atom in nine of ten, but about one magnetic run in fifty ended in another state."}, "notes": ["A learned potential took the relaxation's first steps, and DFT finished it. No distortion of lower symmetry was looked for, except any that an order of spins or orbitals brings, so the crystal may be unstable against one.", "The hull is built from a list of measured and predicted phases of these elements, in the same method. Most of those were relaxed by a learned potential and then loosely by DFT, which in a few left the potential's cell as it was.", "In our tests the cohesive energies of 22 transition metals missed by 0.4 eV per atom on average, and a compound carries its elements' errors in proportion.", "A label such as Cu1 counts that element's sites, in the structure's order.", "The formation energy is relative to fcc Cu, trigonal Se, Cl₂ molecules and O₂ molecules.", "r²SCAN binds monovalent Cu in oxides too weakly against divalent Cu and the metal, by about 0.1 eV for each Cu atom in our test against measurement. So it makes Cu₂O unstable against CuO and Cu, though the real one is stable. r²SCAN binds monovalent Cu in halides too weakly against divalent Cu and the metal, by 0.3 to 0.5 eV for each Cu atom in our tests against measurement. So it makes the real CuCl, CuBr and CuI unstable, and halides with less Cu too stable.", "Its gap is called direct or indirect in the zone of the magnetic cell, which is twice as large as the crystal's primitive cell and folds its bands.", "r²SCAN can choose the wrong magnetic order, or give one to a crystal that really has none."], "caution": "Some of these results are doubtful; see the notes after them.", "structure": {"cell": {"a": 6.054, "b": 13.732, "c": 5.609, "beta": 95.55}, "sites": [["Cu", "2a", 0, 0, 0], ["Cu", "4e", 0.0714, 0.1883, 0.4512], ["Cu", "4e", 0.2401, 0.5035, 0.0099], ["Se", "4e", 0.4376, 0.1346, 0.101], ["Cl", "4e", 0.1682, 0.6746, 0.7655], ["O", "4e", 0.0045, 0.5609, 0.1803], ["O", "4e", 0.2514, 0.2214, 0.186], ["O", "4e", 0.275, 0.0576, 0.9272], ["O", "4e", 0.4742, 0.0722, 0.3685]], "relaxed_in": "r²SCAN", "before_relaxation": {"source": "a measured one from the Crystallography Open Database", "space_group": "P2_1/c", "cell": {"a": 6.03, "b": 13.744, "c": 5.562, "beta": 95.75}, "sites": [["Cu", "2a", 0, 0, 0], ["Cu", "4e", 0.0696, 0.1895, 0.4448], ["Cu", "4e", 0.2407, 0.5036, 0.0132], ["Se", "4e", 0.438, 0.1352, 0.1001], ["Cl", "4e", 0.1712, 0.675, 0.7657], ["O", "4e", 0.003, 0.5618, 0.1805], ["O", "4e", 0.2531, 0.2216, 0.1837], ["O", "4e", 0.2766, 0.0596, 0.9233], ["O", "4e", 0.473, 0.0728, 0.367]]}}, "values": {"formation_energy_eV_per_atom": -0.794, "energy_above_hull_meV_per_atom": 0, "cohesive_energy_eV_per_atom": 3.73, "band_gap_eV": 0.87, "gap_is_direct": false, "least_direct_gap_eV": 0.88, "density_g_per_cm3": 4.83, "volume_Å3_per_atom": 13.65, "magnetic_order": "antiferromagnetic", "kind_of_order_is_decided_in_this_method": true, "net_moment_μB_per_formula_unit": 0.0, "dimensions_of_bonding": 3, "is_polar": false, "nearest_neighbours_Å": {"Se–O": 1.69, "Cu–O": 1.92, "Cu–Cl": 2.26}, "neighbours": {"Cu1": "4 O (2 at 1.92 and 2 at 1.98 Å) and 2 Cl at 2.95 Å [CuO₄Cl₂ octahedron, uneven bonds, angles 80 to 100°]", "Cu2": "3 O (1 at 1.94, 1 at 1.98 and 1 at 2.04 Å), 2 Cl at 2.26 and 2.61 Å and 1 Cu at 2.83 Å", "Cu3": "5 O (4 at 1.95 to 2.03 and 1 at 2.48 Å), 1 Cl at 2.73 Å and 2 Cu at 2.83 and 2.90 Å", "Se": "3 O (1 at 1.69, 1 at 1.72 and 1 at 1.74 Å) [SeO₃ trigonal pyramid]", "Cl": "4 Cu (1 at 2.26 and 3 at 2.61 to 2.95 Å)", "O1": "4 Cu at 1.94 to 1.98 Å", "O2 and O4": "1 Se at 1.72 to 1.74 Å and 2 Cu at 1.98 to 2.04 Å", "O3": "1 Se at 1.69 Å and 2 Cu at 1.92 and 2.48 Å"}, "shortest_distances_of_other_pairs_Å": {"Cu–Se": 3.19}, "lowest_mixture_of_other_formulas": [{"formula": "Cu2O(SeO3)", "space_group": "P2_1/c", "share_of_atoms": 0.549, "formation_energy_eV_per_atom": -0.788, "structure_is_from": "the Materials Project"}, {"formula": "Cu7O2(SeO3)2Cl6", "space_group": "P2_1/c", "share_of_atoms": 0.451, "formation_energy_eV_per_atom": -0.78}], "energy_above_that_mixture_meV_per_atom": -10}, "measured": ["Measured at an unlisted temperature: a = 6.030 Å, b = 13.744 Å, c = 5.562 Å and β = 95.75° (Zeitschrift für Kristallographie 214, 135, 1999; COD 9011518). The relaxed volume is 1.2% larger. In the measured cell, the relaxed fractional coordinates put every atom within 0.04 Å of its measured place.", "Measured: volume 13.49 Å³/atom (diffraction)."], "notes_on_the_results": {"notes": ["Through its 2 Cl and 4 O, Cu1 shares edges with 4 Cu, and corners with 6 Cu (Cu–O/Cl–Cu 102 to 135°) and 2 Se. Through its 2 Cl and 3 O, Cu2 shares edges with 3 Cu, and corners with 5 Cu (Cu–O/Cl–Cu 94 to 155°) and 2 Se. Through its 1 Cl and 5 O, Cu3 shares edges with 5 Cu, and corners with 2 Cu (Cu–O/Cl–Cu 94 to 155°) and 3 Se. Through its 3 O, Se shares corners with 6 Cu.", "Another structure of this formula, a measured one (COD 9010630) in space group P2_1/c too, is level with the crystal, and its volume is about 5% larger.", "The relaxed crystal is itself among the listed phases, one from the Materials Project, and the Materials Project or the COD lists a sample in its space group.", "Without a U, the gap in r²SCAN of a compound with moments on an open d shell can be several times too narrow."]}, "run_times": {"relaxation_and_ground_state": ["The learned potential PET-MAD, first guess at the structure, which DFT may not use (34 atoms): 14 s on 4 vCPUs (AMD EPYC).", "r²SCAN single point, 88 runs (spin-polarised): from 10 s (34 atoms, 24 k-points, light settings) to 65 s (68 atoms, 48 k-points) on 16 vCPUs, summing to 32 min.", "r²SCAN single point (34 atoms, 24 k-points, light settings): 22 s on 4 vCPUs (AMD EPYC).", "r²SCAN relaxation, 2 runs (spin-polarised, 6 steps): 51 s (34 atoms, 48 k-points) and 54 s (68 atoms, 24 k-points) on 16 vCPUs (AMD EPYC).", "r²SCAN single point with band energies, 2 runs (68 atoms, 48 k-points, spin-polarised): 76 s (bands at 16 k-points) and 3.1 min (bands at 87 k-points) on 16 vCPUs (AMD EPYC).", "Together these used 10 vCPU-hours."]}}